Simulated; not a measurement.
{"formula": "Ba2RhPt3Sb4", "space_group": "P-4m2", "property": "electric field gradients and quadrupole couplings", "method": {"name": "r²SCAN", "program": "dft", "known_error": "These runs use's own PAW data, which differ from the ground state's."}, "notes": ["The gradients are for atoms at rest. Vzz is the tensor's principal value of largest size. A coupling is the size of eQVzz/h, for the isotope's tabulated quadrupole moment Q (Stone, IAEA, INDC(NDS)-0833, 2021). A site's number counts its element's sites in the structure's order.", "Spin–orbit coupling is left out, which can move the gradients at and beside Pt and Sb. In our tests it moved some heavy elements' by next to nothing, and Bi's in Bi₂Se₃ by over half."], "caution": "Some of these results are doubtful; see the notes after them.", "values": {"sites": {"Ba": {"Vzz_1e21_V_per_m2": 1.19, "asymmetry": 0.48, "isotope": "137Ba", "quadrupole_coupling_size_MHz": 6.78, "highest_NQR_line_MHz": 3.52}, "Rh": {"Vzz_1e21_V_per_m2": 1.88, "asymmetry": 0.0}, "Pt1": {"Vzz_1e21_V_per_m2": 3.89, "asymmetry": 0.0, "Vzz_axis": "along c"}, "Pt2": {"Vzz_1e21_V_per_m2": -1.1, "asymmetry": 0.37, "Vzz_axis": "along c (towards a neighbouring Sb)"}, "Sb1": {"Vzz_1e21_V_per_m2": -19.4, "asymmetry": 0.0, "isotope": "121Sb", "quadrupole_coupling_size_MHz": 255, "highest_NQR_line_MHz": 76.6}, "Sb2": {"Vzz_1e21_V_per_m2": -18.9, "asymmetry": 0.0, "isotope": "121Sb", "quadrupole_coupling_size_MHz": 248, "highest_NQR_line_MHz": 74.5}, "Sb3": {"Vzz_1e21_V_per_m2": -4.9, "asymmetry": 0.07, "isotope": "121Sb", "quadrupole_coupling_size_MHz": 64.3, "highest_NQR_line_MHz": 19.3}}}, "structure": {"cell": {"a": 4.775, "c": 10.576}, "sites": [["Ba", "2g", 0, 0.5, 0.2467], ["Rh", "1a", 0, 0, 0], ["Pt", "1b", 0.5, 0.5, 0], ["Pt", "2g", 0, 0.5, 0.6208], ["Sb", "1c", 0.5, 0.5, 0.5], ["Sb", "1d", 0, 0, 0.5], ["Sb", "2g", 0, 0.5, 0.8805]], "relaxed_in": "r²SCAN", "starting_structure": "a calculated one from the Alexandria database"}, "ground_state": {"method": "r²SCAN", "program": "dft", "energy_above_hull_meV_per_atom": 19, "magnetic_order": "none"}, "notes_on_the_results": {"notes": ["At Pt1, a coarser mesh of k-points changes the gradient by 6%.", "At Pt2, a coarser mesh of k-points changes the gradient by 20%.", "By Löwdin's projections in the DFT code, Pt1's d orbitals hold 9.12 electrons, and dxy + dx²−y² − (dxz + dyz)/2 − dz² is −0.05, with z along the axis of Vzz; Pt2's d orbitals hold 9.08 electrons, and dxy + dx²−y² − (dxz + dyz)/2 − dz² is −0.08, with z along the axis of Vzz. These counts move charge from anions to cations, so they compare only between sites with like neighbours, and to about 0.03 electron. A positive imbalance makes Vzz more positive, but uneven p orbitals, which aren't counted, often outweigh it.", "The gradient at Pt1 and Pt2 is what is left of large parts that cancel.", "At Ba, Rh, Sb1, Sb2 and Sb3, a coarser mesh of k-points may change the gradient by up to a quarter, or by 0.04 × 10²¹ V/m² where it is small.", "We haven't compared a gradient at Pt1 and Pt2 with measurement, so the known error doesn't cover it."]}, "run_times": {"this_property": ["r²SCAN single point with electric field gradients (10 atoms, 1,620 k-points): 2.2 min on 4 vCPUs (Intel Xeon).", "r²SCAN single point with electric field gradients on a coarser k-mesh as a check (10 atoms, 768 k-points): 46 s on 4 vCPUs (Intel Xeon).", "r²SCAN single point (10 atoms, 384 k-points): 52 s on 4 vCPUs (AMD EPYC).", "Together these used 15 vCPU-minutes."]}}